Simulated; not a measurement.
{"formula": "CdFeNpO6", "space_group": "P4_2nm", "property": "electric field gradients and quadrupole couplings", "method": {"name": "r²SCAN+U (U = 2.5 eV on Fe and 1 eV on Np)", "program": "dft", "known_error": "In our tests on 74 crystals, none a known magnet or with a U, 83 quadrupole couplings lay typically 10% from the measured ones, but small ones can be far off, and in four salts with nearly degenerate d orbitals Fe's Mössbauer splittings were mostly 1.6 to 3 times too large."}, "notes": ["The gradients are for atoms at rest. Vzz is the tensor's principal value of largest size. A coupling is the size of eQVzz/h, for the isotope's tabulated quadrupole moment Q (Stone, IAEA, INDC(NDS)-0833, 2021). A site's number counts its element's sites in the structure's order.", "Spin–orbit coupling is left out, which can move the gradients at and beside Np. In our tests it moved some heavy elements' by next to nothing, and Bi's in Bi₂Se₃ by over half.", "The gradients are those of the magnetic state, whose order, uneven filling of the orbitals or slight distortion can give a site a gradient or an asymmetry that the structure's symmetry forbids. Where it makes a site's atoms differ, the largest is given. An NQR line leaves out the hyperfine field of that order, which would split it.", "The remaining notes are on the crystal's structure and ground state.", "In our tests on oxides, the gap in r²SCAN with a U missed measured ones by 0.5 eV on average, and was about as often too wide as too narrow.", "With spin–orbit coupling a gap in r²SCAN+U is usually too narrow, so it needn't be nearer the real one than the gap without.", "r²SCAN+U can choose the wrong magnetic order, or give one to a crystal that really has none."], "caution": "Some of these results are doubtful; see the notes after them.", "structure": {"cell": {"a": 4.878, "c": 9.639}, "sites": [["Cd", "2a", 0, 0, 0], ["Fe", "2a", 0, 0, 0.3318], ["Np", "2a", 0, 0, 0.6668], ["O", "4c", 0.1789, 0.1789, 0.4997], ["O", "4c", 0.2086, 0.2086, 0.8143], ["O", "4c", 0.2086, 0.2086, 0.1817]], "relaxed_in": "r²SCAN+U (U = 2.5 eV on Fe and 1 eV on Np)", "starting_structure": "a calculated one from the Alexandria database"}, "values": {"sites": {"Cd": {"Vzz_1e21_V_per_m2": 4.86, "asymmetry": 0.57}, "Fe": {"Vzz_1e21_V_per_m2": 0.9, "asymmetry": 0.75}, "Np": {"Vzz_1e21_V_per_m2": null}, "O1": {"Vzz_1e21_V_per_m2": -4.13, "asymmetry": 0.51, "Vzz_axis": "at right angles to c", "isotope": "17O", "quadrupole_coupling_size_MHz": 2.55, "highest_NQR_line_MHz": 0.732}, "O2": {"Vzz_1e21_V_per_m2": -5.21, "asymmetry": 0.97, "isotope": "17O", "quadrupole_coupling_size_MHz": 3.23, "highest_NQR_line_MHz": 0.857}, "O3": {"Vzz_1e21_V_per_m2": -4.89, "asymmetry": 0.94, "Vzz_axis": "at right angles to c", "isotope": "17O", "quadrupole_coupling_size_MHz": 3.03, "highest_NQR_line_MHz": 0.808}}}, "ground_state": {"method": "r²SCAN+U", "program": "dft", "energy_above_hull_meV_per_atom": 121, "magnetic_order": "antiferromagnetic"}, "notes_on_the_results": {"notes": ["In 10²¹ V/m², Vzz comes out as +23.4 (asymmetry 0.08) at Np. That isn't given as a value, since the f shell may be partly filled, and this calculation can't be relied on for which of its orbitals are filled.", "By Löwdin's projections, O1's p orbital along the axis of Vzz holds 1.69 electrons, and the two across it 1.60 each on average; O2's p orbital along the axis of Vzz holds 1.69 electrons, and the two across it 1.59 each on average; O3's p orbital along the axis of Vzz holds 1.68 electrons, and the two across it 1.59 each on average. These counts move charge from anions to cations, so they compare only between sites with like neighbours, and to about 0.03 electron. In our tests an imbalance of under 0.2 electron followed the gradient poorly.", "Where the asymmetry is near 1, Vzz's sign and axis say little.", "The remaining notes are on the crystal's structure and ground state.", "The ground state's band edges weren't searched for again with spin–orbit coupling, so its gap with that may be too wide."]}, "run_times": {"this_property": ["r²SCAN+U single point with electric field gradients (36 atoms, 96 k-points, spin-polarised): 86 s on 16 vCPUs (Intel Xeon).", "r²SCAN+U single point (36 atoms, 96 k-points, spin-polarised): 94 s on 16 vCPUs (Intel Xeon).", "Together these used 48 vCPU-minutes."]}}